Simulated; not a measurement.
{"formula": "BaSn2S5", "space_group": "Pccn", "property": "relaxed structure and ground state", "method": {"name": "rev-vdW-DF2", "program": "VASP 6.6.1", "in_general": "The crystal is relaxed with density functional theory in VASP, a plane-wave PAW code, using rev-vdW-DF2, a nonlocal van der Waals functional, with spin. DFT starts from a learned potential's guess (PET-MAD or PET-OMat) where that lies near the starting structure, and from the starting structure too where the guess goes far. A few collinear magnetic orders are tried wherever a moment survives, and the relaxation keeps the starting symmetry unless such an order lowers it. All this is at 0 K, for perfectly ordered crystals, without zero-point energy, spin–orbit coupling or a Hubbard U. VASP gives the energies, forces and stresses, and our own optimiser moves the atoms and the cell, with the stress corrected for the finite cutoff."}, "values": {"volume_Å3_per_atom": 25.37, "density_g_per_cm3": 4.38, "formation_energy_eV_per_atom": -0.929, "band_gap_eV": 1.4, "least_direct_gap_eV": 1.48, "magnetic_order": "none"}, "structure": {"cell": {"a": 6.713, "b": 10.72, "c": 11.281}, "sites": [["Ba", "4c", 0.25, 0.25, 0.1977], ["Sn", "8e", 0.2462, 0.5601, 0.471], ["S", "4d", 0.25, 0.75, 0.3392], ["S", "8e", 0.0506, 0.5291, 0.6532], ["S", "8e", 0.0725, 0.138, 0.4381]], "relaxed_in": "rev-vdW-DF2", "starting_structure": "a measured one from the Crystallography Open Database", "before_relaxation": {"space_group": "Pccn", "cell": {"a": 6.674, "b": 10.607, "c": 11.394}, "sites": [["Ba", "4c", 0.25, 0.25, 0.198], ["Sn", "8e", 0.2465, 0.5596, 0.4728], ["S", "4d", 0.25, 0.75, 0.3455], ["S", "8e", 0.0501, 0.5292, 0.6492], ["S", "8e", 0.0702, 0.1349, 0.4349]]}}, "measured": ["Measured at an unlisted temperature: a = 6.674 Å, b = 10.607 Å and c = 11.394 Å (Luo et al., Inorganic Chemistry, 2012; COD 4331672). The relaxed volume is 0.7% larger. In the measured cell, the relaxed fractional coordinates put every atom within 0.08 Å of its measured place."], "notes_on_the_results": {"notes": ["Relaxed BaSn₂S₅: space group Pccn, 32 atoms in the primitive cell, 25.37 Å³ per atom, 4.38 g/cm³", "Neighbours: Ba has 10 S at 3.20 to 3.54 Å. Sn has 5 S at 2.46 to 2.62 Å [SnS₅ trigonal bipyramid]. S1 has 2 Sn at 2.52 Å (108° apart) and 2 Ba at 3.38 Å. S2 has 2 Sn at 2.46 and 2.62 Å (90° apart) and 2 Ba at 3.32 and 3.54 Å. S3 has 2 Sn at 2.48 and 2.56 Å (95° apart) and 2 Ba at 3.20 and 3.38 Å. The shortest Sn–Sn distance is 3.61 Å.", "Formation energy: −0.929 eV per atom, from bcc Ba (space group Im-3m), grey Sn (space group Fd-3m) and orthorhombic S₈ (space group Fddd).", "Magnetism: no moments survive from a start with parallel spins.", "Band gap (rev-vdW-DF2): 1.40 eV, indirect, from a point near k = (0, 0, 0.39) to Γ. At their nearest, the two edges' k-points lie 0.22 Å⁻¹ apart. The least direct gap is 1.48 eV, at Γ. Here k is in the reciprocal axes of the conventional cell."]}, "run_times": {"this_calculation": ["The learned potential PET-MAD, first guess at the structure, which DFT may not use (32 atoms): 12 s on 4 vCPUs (AMD EPYC).", "VASP, rev-vdW-DF2 single point, 2 runs (32 atoms): 3.4 min (8 k-points, spin-polarised, light settings) and 4.5 min (24 k-points) on 32 vCPUs.", "The learned potential PET-OMat, finite-difference Hessian to precondition DFT's relaxation (32 atoms): 20 s on 4 vCPUs (AMD EPYC).", "VASP, rev-vdW-DF2 relaxation (32 atoms, 8 k-points, 4 steps): 7.8 min on 32 vCPUs (Intel Xeon).", "VASP, rev-vdW-DF2 single point with band energies (32 atoms, 12 k-points, bands at 69 k-points): 27 min on 32 vCPUs (Intel Xeon).", "Together these used 23 vCPU-hours."]}}